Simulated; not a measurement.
{"formula": "C26H26Cu2N8O8", "space_group": "P-1", "property": "orbital make-up of the electronic states", "method": {"name": "r²SCAN+rVV10, with Löwdin's projections of the states", "program": "our DFT code", "known_error": "In our tests on 61 crystals, our DFT code and VASP agreed within 0.05 eV on a centre and 1 point on a share nine times in ten, but another choice of orbitals often changes a share by 10 to 60% of itself, and typically moves a centre by 0.1 eV, or by 0.3 for an early metal's d and 0.7 for a metal's p."}, "notes": ["Our DFT code projects the states on free atoms' orbitals, made orthogonal by Löwdin's method, and our own script averages over energy, so counts and shares are approximate.", "A shell's centre is the mean energy of the middle 80% of its filled states, over all its element's atoms, and its marks are the means around their 10% and 90% points. Its count includes its share of the bonds, so a formally empty shell has one too.", "Energies are from the valence-band top, and states are counted down to −12 eV. A shell may have gaps between its marks, so its centre is a mean and needn't be a level. Weight in a distant band can pull a mark far out, and the centre too.", "The shares of the highest filled and the lowest empty state are means over any states that are degenerate with them. Those within 0.3 eV can differ, since a flatter band nearby can outweigh that state.", "The rest of the states lies in shells that aren't named, such as most elements' outer s, or in no orbital, as between the atoms. Most metals' empty p shells aren't projected on, so their neighbours' counts and shares take in part of that weight.", "The remaining notes are on the crystal's structure and ground state.", "r²SCAN binds monovalent Cu in oxides too weakly against divalent Cu and the metal, by about 0.1 eV for each Cu atom in our test against measurement. So it makes Cu₂O unstable against CuO and Cu, though the real one is stable.", "Without a U, the gap in r²SCAN+rVV10 of a compound with moments on an open d shell can be several times too narrow.", "r²SCAN+rVV10 can choose the wrong magnetic order, or give one to a crystal that really has none."], "caution": "Some of these results are doubtful; see the notes after them.", "values": {"filled_shells": {"Cu 3d": {"electrons_per_atom": 9.3, "centre_eV": -2.26, "lower_mark_eV": -4.5, "upper_mark_eV": -1.0}, "C 2p": {"electrons_per_atom": 2.6, "centre_eV": -5.6, "lower_mark_eV": -9.8, "upper_mark_eV": -1.3}, "O 2p": {"electrons_per_atom": 4.7, "centre_eV": -3.7, "lower_mark_eV": -7.4, "upper_mark_eV": -1.0}, "N 2p": {"electrons_per_atom": 3.3, "centre_eV": -5.53, "lower_mark_eV": -10.2, "upper_mark_eV": -2.0}, "H 1s": {"electrons_per_atom": 0.7, "centre_eV": -6.5, "lower_mark_eV": -10.1, "upper_mark_eV": -4.2}}, "shares_within_0.3_eV_of_the_valence_band_top_percent": {"O 2p": 34, "Cu 3d": 32, "N 2p": 16, "C 2p": 7, "H 1s": 1, "the rest": 9}, "shares_within_0.3_eV_of_the_conduction_band_bottom_percent": {"Cu 3d": 58, "O 2p": 19, "N 2p": 10, "C 2p": 4, "H 1s": 1, "the rest": 9}, "shares_of_the_highest_filled_state_percent": {"O 2p": 37, "Cu 3d": 30, "N 2p": 15, "C 2p": 10, "H 1s": 1, "the rest": 8}, "shares_of_the_lowest_empty_state_percent": {"Cu 3d": 58, "O 2p": 18, "N 2p": 10, "C 2p": 4, "H 1s": 1, "the rest": 9}, "other_spins_edge_below_the_valence_band_top_eV": 0.42, "other_spins_edge_above_the_conduction_band_bottom_eV": 1.06, "top_and_bottom_have_opposite_spins": true}, "structure": {"cell": {"a": 8.608, "b": 8.541, "c": 10.17, "alpha": 70.05, "beta": 84.61, "gamma": 79.06}, "sites": [["Cu", "1a", 0, 0, 0], ["Cu", "1f", 0.5, 0, 0.5], ["C", "2i", 0.0123, 0.2557, 0.2209], ["C", "2i", 0.0316, 0.3836, 0.6345], ["C", "2i", 0.0513, 0.2603, 0.7808], ["C", "2i", 0.1003, 0.4891, 0.3883], ["C", "2i", 0.1332, 0.3728, 0.521], ["C", "2i", 0.2009, 0.878, 0.6218], ["C", "2i", 0.2677, 0.6101, 0.745], ["C", "2i", 0.2785, 0.2407, 0.5412], ["C", "2i", 0.301, 0.8364, 0.1541], ["C", "2i", 0.3309, 0.8887, 0.9297], ["C", "2i", 0.3843, 0.2339, 0.0893], ["C", "2i", 0.3974, 0.6693, 0.6709], ["C", "2i", 0.4558, 0.7787, 0.1281], ["O", "2i", 0.0414, 0.1073, 0.7962], ["O", "2i", 0.0621, 0.3129, 0.8787], ["O", "2i", 0.3172, 0.1817, 0.4397], ["O", "2i", 0.3524, 0.1928, 0.6505], ["N", "2i", 0.145, 0.7439, 0.7127], ["N", "2i", 0.2241, 0.905, 0.0292], ["N", "2i", 0.3547, 0.8378, 0.5945], ["N", "2i", 0.4722, 0.8121, 0.9859], ["H", "2i", 0.0275, 0.3866, 0.1696], ["H", "2i", 0.0217, 0.1937, 0.1423], ["H", "2i", 0.1019, 0.1916, 0.2992], ["H", "2i", 0.1292, 1.0008, 0.5826], ["H", "2i", 0.1806, 0.4812, 0.3012], ["H", "2i", 0.2411, 0.8364, 0.2519], ["H", "2i", 0.247, 0.4876, 0.8133], ["H", "2i", 0.2827, 0.2208, 0.04], ["H", "2i", 0.3116, 0.9366, 0.8189], ["H", "2i", 0.3736, 0.3646, 0.0866], ["H", "2i", 0.3893, 0.1509, 0.1977], ["H", "2i", 0.4454, 0.2721, 0.8035], ["H", "2i", 0.5164, 0.6035, 0.667]], "relaxed_in": "r²SCAN+rVV10", "starting_structure": "a measured one from the Crystallography Open Database"}, "ground_state": {"method": "r²SCAN+rVV10", "program": "our DFT code", "energy_above_hull_meV_per_atom": 218, "magnetic_order": "ferromagnetic", "kind_of_order_is_decided_in_this_method": false}, "notes_on_the_results": {"notes": ["What a shell has below the lowest energy that is counted, as in the 2s bands of N, O and F, is left out, so its count can be short. That limit may run through a band here, so the marks and centres of N 2p and H 1s may depend on it.", "The remaining notes are on the crystal's structure and ground state.", "Its volume ends 6% smaller than in the measured structure from which it began. The calculation leaves out thermal and zero-point expansion.", "The magnetic order is undecided, since the lowest states are too close to rank with confidence.", "The gap depends on the order: in r²SCAN+rVV10 and on the same k-points, another state, with opposed spins and no net moment, has a gap that is 0.06 eV wider."]}, "run_times": {"this_property": ["Our DFT code, r²SCAN+rVV10 single point with density of states (70 atoms, 36 k-points, 294-point k-mesh for the density of states, spin-polarised): 6.7 min on 16 vCPUs (AMD EPYC)."]}}